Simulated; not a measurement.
{"case": "Sc in place of Al or Ga at the interface of Al₀.₂₅Ga₀.₇₅As on GaAs(001)", "method": "The results below are calculated by density functional theory, and not measured. Each follows the name of its functional. The learned potential PET-MAD relaxed 92 starting structures. From its lowest and displacements of the best, r²SCAN in our DFT code (PAW, 500 eV, Gaussian smearing of 0.1 eV) relaxed 20 to 0.02 eV/Å on a shifted 3×3 k-mesh, and gave the listed sites' values on 7×7. The cell keeps the clean superlattice's size. HSE06, also in our DFT code, ran on the whole cell at r²SCAN's structures. Its value is its difference from r²SCAN on 2×2, added to r²SCAN's. Taking that on 2×2 with another shift instead moves the energies and shifts that are given by up to 0.01 eV. Band edges are the bulk crystal's in the same functional, placed in the cell by the potential at its atoms. For the lower density, only each region's lowest site, and any undistorted rival of a distorted one, were relaxed again by r²SCAN in a wider cell, with spin where they had it and values on 4×4. The meshes leave a change of under about 0.03 eV between the densities unresolved. A site has spin only where a moment is given. Nothing has spin–orbit coupling.", "check_against_measurements": "Eight partition energies, of B, P and As between Si or Ge and SiGe and of Be and Zn at junctions on GaAs and InP, were compared with values worked out from measured concentrations, after scaling to the measured alloy where that differed. r²SCAN had the preferred side right in all eight and missed them by 0.05 eV (root mean square), and HSE06 by 0.07 eV, against 0.12 eV for guessing no preference. Arsenic was tested only against Ge, and the values on Si are means over two ordered alloys, of which that with 25% Ge gave P no preference. No measurement tested the segregation energies to the interface itself, the shifts, the offsets, any interstitial, any other dopant or host, or any other sort of junction.", "numerical_checks": "In 13 cases at such junctions, r²SCAN single points in VASP came within 0.02 eV of our DFT code's for one segregation energy each and any shift, and a finer k-mesh moved those by up to 0.02 eV. A longer search found no lower site for that energy. In eight more, with Li, Na, Cu, Br, Tl, Pb, Sc and Cd, r²SCAN in VASP came within 0.03 eV.", "limits": "This is one ordered interface at 0 K, with one dopant atom in each cell. It has no steps, dislocations, vacancies, clusters or second phases, which can dominate a real sample, and nothing tests whether so much of the dopant would dissolve.", "interface": "Calculated figures here are r²SCAN's, unless another method is named. The cell is a coherent (001) superlattice of 28 Å of GaAs and 28 Å of Al₀.₂₅Ga₀.₇₅As, in the zinc-blende structure, at r²SCAN's lattice constant of GaAs (a = 5.667 Å). The Al₀.₂₅Ga₀.₇₅As has under 0.1% of strain. The Al₀.₂₅Ga₀.₇₅As is an ordered stand-in for the random alloy, in which every As has one Al and three Ga neighbours. Its cation planes are alternately half Al and pure Ga, and the boundary is taken at the plane of Ga before the first with Al. The atoms and the period were relaxed in r²SCAN from the ideal lattice's sites. No intermixed or stepped interface was tried, and there are no dislocations.", "definitions": "The segregation energy is that of the cell with Sc on the lowest site found at the interface, less that with it on the lowest found in one side's interior, both in place of Al or Ga. It is negative where the dopant prefers the interface, which reaches from about 3.5 Å under the boundary to 3.5 Å over it. The boundary is the height at which GaAs, below, meets Al₀.₂₅Ga₀.₇₅As. The energies in sites count from that lowest site at the interface. Every cell is neutral and has one dopant, so in an interior too the dopants form a sheet. Its carriers can pass to the other side, 1 to 2 nm away, so that reference isn't a bulk crystal's at a set Fermi level. The shift is the rise that the dopant gives to the bands of Al₀.₂₅Ga₀.₇₅As against those of GaAs, from the electrostatic potential at each side's deep atoms, followed along its slope to the boundary. Only one of the cell's two interfaces is doped. An offset is the edge of Al₀.₂₅Ga₀.₇₅As less that of GaAs. Sites that replace different atoms are compared at the chemical potentials that the crystals GaAs and AlGa₃As₄ set. It wasn't tried in place of As or as an interstitial, where it may lie lower.", "dopant_density_in_1e14_per_cm2": 1.56, "segregation_energy_eV": {"from the interior of GaAs": {"r2SCAN": -0.06, "HSE06": -0.05}, "from the interior of Al₀.₂₅Ga₀.₇₅As": {"r2SCAN": 0.01, "HSE06": 0.01}}, "band_offset_shift_eV": {"r2SCAN": 0.01, "HSE06": 0.0}, "lowest_site_at_the_interface": {"relaxed_in": "r2SCAN", "place": "the second atomic layer of Al₀.₂₅Ga₀.₇₅As", "sort": "in place of Ga", "height_over_the_boundary_A": 2.8, "neighbours": "4 As at 2.58 Å", "replaces_atom": 87}, "partition_energy_eV": {"inside Al₀.₂₅Ga₀.₇₅As less inside GaAs": {"r2SCAN": -0.07, "HSE06": -0.06}}, "band_offsets_eV": {"r2SCAN": {"clean": {"valence": -0.13, "conduction": 0.21}, "doped": {"valence": -0.12, "conduction": 0.22}}, "HSE06": {"clean": {"valence": -0.13, "conduction": 0.19}, "doped": {"valence": -0.13, "conduction": 0.19}}}, "at_a_lower_density_in_r2SCAN": {"dopant_density_in_1e14_per_cm2": 0.78, "segregation_energy_eV": {"from the interior of GaAs": -0.06, "from the interior of Al₀.₂₅Ga₀.₇₅As": 0.0}, "band_offset_shift_eV": 0.0, "neighbours_at_the_interface": "4 As at 2.59 Å"}, "sites": [{"relaxed_in": "r2SCAN", "place": "the interior of GaAs", "sort": "in place of Ga", "height_over_the_boundary_A": -14.2, "neighbours": "4 As at 2.58 Å", "replaces_atom": 37, "counts_as_the_interface": false, "energy_eV": {"r2SCAN": 0.06, "HSE06": 0.05}}, {"relaxed_in": "r2SCAN", "place": "the seventh atomic layer of GaAs", "sort": "in place of Ga", "height_over_the_boundary_A": -8.5, "neighbours": "4 As at 2.58 Å", "replaces_atom": 53, "counts_as_the_interface": false, "energy_eV": {"r2SCAN": 0.06}}, {"relaxed_in": "r2SCAN", "place": "the third atomic layer of GaAs", "sort": "in place of Ga", "height_over_the_boundary_A": -2.8, "neighbours": "4 As at 2.58 Å", "replaces_atom": 71, "counts_as_the_interface": true, "energy_eV": {"r2SCAN": 0.06}, "band_offset_shift_eV": {"r2SCAN": 0.0}}, {"relaxed_in": "r2SCAN", "place": "the first atomic layer of GaAs", "sort": "in place of Ga", "height_over_the_boundary_A": 0.0, "neighbours": "4 As at 2.58 to 2.59 Å", "replaces_atom": 77, "counts_as_the_interface": true, "energy_eV": {"r2SCAN": 0.03, "HSE06": 0.02}, "band_offset_shift_eV": {"r2SCAN": 0.02, "HSE06": 0.02}}, {"relaxed_in": "r2SCAN", "place": "the second atomic layer of Al₀.₂₅Ga₀.₇₅As", "sort": "in place of Ga", "height_over_the_boundary_A": 2.8, "neighbours": "4 As at 2.58 Å", "replaces_atom": 87, "counts_as_the_interface": true, "energy_eV": {"r2SCAN": 0.0, "HSE06": 0.0}, "band_offset_shift_eV": {"r2SCAN": 0.01, "HSE06": 0.0}}, {"relaxed_in": "r2SCAN", "place": "the second atomic layer of Al₀.₂₅Ga₀.₇₅As", "sort": "in place of Al", "height_over_the_boundary_A": 2.8, "neighbours": "4 As at 2.58 Å", "replaces_atom": 85, "counts_as_the_interface": true, "energy_eV": {"r2SCAN": 0.07}, "band_offset_shift_eV": {"r2SCAN": 0.01}}, {"relaxed_in": "r2SCAN", "place": "the interior of Al₀.₂₅Ga₀.₇₅As", "sort": "in place of Ga", "height_over_the_boundary_A": 11.3, "neighbours": "4 As at 2.59 Å", "replaces_atom": 109, "counts_as_the_interface": false, "energy_eV": {"r2SCAN": -0.01, "HSE06": -0.01}}, {"relaxed_in": "r2SCAN", "place": "the interior of Al₀.₂₅Ga₀.₇₅As", "sort": "in place of Al", "height_over_the_boundary_A": 14.2, "neighbours": "4 As at 2.58 Å", "replaces_atom": 117, "counts_as_the_interface": false, "energy_eV": {"r2SCAN": 0.07}}], "change_in_an_electrons_potential_energy": {"about": "In r²SCAN, with the dopant on that lowest site: the median over the other atoms in slices of 4 Å, against the deep atoms of GaAs.", "height_over_the_boundary_A": [-26, -22, -18, -14, -10, -6, -1, 2, 6, 10, 14, 18, 22, 26, 28], "eV": [0.0, 0.0, 0.0, 0.0, 0.0, 0.0, 0.0, -0.02, 0.0, 0.0, 0.0, 0.0, 0.0, 0.0, 0.0]}, "structures": {"about": "Cartesian positions in Å, both relaxed in r²SCAN. The doped one has the lowest site at the interface, and began from PET-MAD's relaxed structure. Atoms count from 1.", "cell": [[8.0147, 0.0, 0.0], [0.0, 8.0147, 0.0], [0.0, 0.0, 56.6979]], "boundary_z": 27.62, "clean": ["As 4.007 2.005 0.701", "As -0.001 6.013 0.701", "As 4.007 6.010 0.701", "As -0.001 2.002 0.701", "Ga -0.001 0.000 2.118", "Ga 4.007 4.007 2.118", "Ga 4.007 0.000 2.116", "Ga 0.000 4.007 2.116", "As 2.004 0.000 3.534", "As 6.011 4.007 3.534", "As 6.010 0.000 3.534", "As 2.003 4.007 3.534", "Ga 2.004 2.003 4.951", "Ga 6.011 6.011 4.951", "Ga 2.004 6.011 4.951", "Ga 6.011 2.004 4.951", "As 4.008 2.003 6.367", "As 0.000 6.011 6.368", "As 4.007 6.010 6.368", "As 0.000 2.003 6.367", "Ga 0.000 0.000 7.784", "Ga 4.007 4.007 7.784", "Ga 4.007 0.000 7.784", "Ga 0.000 4.007 7.784", "As 2.004 0.000 9.201", "As 6.011 4.007 9.201", "As 6.011 0.000 9.201", "As 2.004 4.007 9.201", "Ga 2.004 2.003 10.618", "Ga 6.011 6.011 10.618", "Ga 2.003 6.011 10.618", "Ga 6.011 2.004 10.618", "As 4.007 2.004 12.035", "As 0.000 6.011 12.035", "As 4.007 6.011 12.035", "As 0.000 2.004 12.034", "Ga -0.001 0.000 13.451", "Ga 4.007 4.008 13.451", "Ga 4.007 0.000 13.452", "Ga -0.001 4.007 13.451", "As 2.003 0.001 14.868", "As 6.010 4.008 14.868", "As 6.010 0.001 14.868", "As 2.003 4.008 14.868", "Ga 2.003 2.004 16.284", "Ga 6.010 6.012 16.285", "Ga 2.003 6.012 16.285", "Ga 6.010 2.005 16.284", "As 4.006 2.004 17.701", "As -0.001 6.012 17.701", "As 4.006 6.012 17.701", "As -0.001 2.005 17.701", "Ga -0.001 0.001 19.118", "Ga 4.006 4.008 19.118", "Ga 4.006 0.001 19.119", "Ga -0.001 4.008 19.118", "As 2.002 0.001 20.535", "As 6.009 4.008 20.535", "As 6.009 0.001 20.535", "As 2.002 4.008 20.535", "Ga 2.002 2.004 21.952", "Ga 6.009 6.011 21.952", "Ga 2.002 6.012 21.952", "Ga 6.010 2.004 21.952", "As 4.006 2.004 23.368", "As -0.002 6.011 23.368", "As 4.005 6.012 23.368", "As -0.002 2.005 23.368", "Ga -0.001 0.001 24.784", "Ga 4.006 4.008 24.784", "Ga 4.006 0.000 24.786", "Ga -0.001 4.008 24.786", "As 2.001 0.000 26.201", "As 6.008 4.007 26.201", "As 6.011 0.000 26.201", "As 2.004 4.007 26.201", "Ga 2.003 2.003 27.618", "Ga 6.010 6.011 27.618", "Ga 2.003 6.011 27.618", "Ga 6.010 2.003 27.618", "As 4.007 2.003 29.037", "As 0.000 6.011 29.037", "As 4.007 6.011 29.037", "As -0.001 2.003 29.037", "Al 0.000 0.000 30.454", "Al 4.008 4.007 30.453", "Ga 4.007 0.000 30.456", "Ga -0.001 4.007 30.456", "As 2.001 -0.001 31.872", "As 6.009 4.006 31.872", "As 6.013 -0.001 31.872", "As 2.006 4.006 31.872", "Ga 2.004 2.003 33.291", "Ga 6.011 6.010 33.291", "Ga 2.004 6.010 33.291", "Ga 6.011 2.003 33.291", "As 4.008 2.004 34.710", "As 0.000 6.012 34.710", "As 4.008 6.009 34.710", "As 0.000 2.002 34.710", "Al 0.000 0.000 36.127", "Al 4.007 4.007 36.127", "Ga 4.007 0.000 36.127", "Ga 0.000 4.007 36.127", "As 2.003 0.000 37.544", "As 6.010 4.007 37.545", "As 6.013 0.000 37.544", "As 2.006 4.007 37.544", "Ga 2.004 2.004 38.964", "Ga 6.011 6.011 38.964", "Ga 2.004 6.011 38.964", "Ga 6.011 2.003 38.964", "As 4.008 2.005 40.383", "As 0.000 6.013 40.383", "As 4.008 6.010 40.383", "As 0.000 2.002 40.383", "Al 0.000 0.000 41.800", "Al 4.007 4.008 41.800", "Ga 4.007 0.000 41.800", "Ga -0.001 4.007 41.800", "As 2.002 0.001 43.217", "As 6.009 4.008 43.217", "As 6.012 0.001 43.217", "As 2.005 4.008 43.217", "Ga 2.003 2.004 44.636", "Ga 6.010 6.011 44.637", "Ga 2.003 6.012 44.636", "Ga 6.010 2.004 44.636", "As 4.006 2.006 46.056", "As -0.001 6.013 46.056", "As 4.006 6.010 46.055", "As -0.001 2.003 46.055", "Al -0.001 0.000 47.473", "Al 4.006 4.008 47.473", "Ga 4.006 0.001 47.472", "Ga -0.001 4.008 47.472", "As 2.001 0.001 48.890", "As 6.008 4.008 48.890", "As 6.011 0.001 48.890", "As 2.003 4.008 48.890", "Ga 2.002 2.005 50.309", "Ga 6.010 6.012 50.309", "Ga 2.002 6.012 50.309", "Ga 6.010 2.004 50.309", "As 4.006 2.007 51.728", "As -0.001 6.014 51.728", "As 4.006 6.010 51.728", "As -0.001 2.002 51.728", "Al -0.001 0.001 53.147", "Al 4.006 4.008 53.147", "Ga 4.006 0.001 53.144", "Ga -0.001 4.008 53.144", "As 2.003 0.000 54.563", "As 6.010 4.008 54.563", "As 6.010 0.001 54.563", "As 2.003 4.007 54.563", "Ga 2.003 2.004 55.982", "Ga 6.010 6.011 55.982", "Ga 2.003 6.011 55.982", "Ga 6.011 2.004 55.982"], "doped": ["As 4.007 1.986 0.712", "As -0.001 5.993 0.712", "As 4.007 5.990 0.712", "As -0.001 1.982 0.712", "Ga -0.001 -0.020 2.127", "Ga 4.007 3.988 2.127", "Ga 4.007 -0.020 2.124", "Ga -0.001 3.988 2.124", "As 2.004 -0.020 3.539", "As 6.011 3.988 3.539", "As 6.010 -0.020 3.539", "As 2.002 3.988 3.539", "Ga 2.003 1.984 4.953", "Ga 6.011 5.991 4.953", "Ga 2.003 5.991 4.953", "Ga 6.011 1.984 4.953", "As 4.007 1.984 6.366", "As -0.001 5.991 6.367", "As 4.007 5.991 6.366", "As -0.001 1.984 6.367", "Ga 0.000 -0.020 7.780", "Ga 4.007 3.988 7.780", "Ga 4.007 -0.020 7.780", "Ga 0.000 3.988 7.780", "As 2.004 -0.020 9.193", "As 6.010 3.988 9.194", "As 6.010 -0.020 9.193", "As 2.003 3.988 9.194", "Ga 2.004 1.984 10.607", "Ga 6.010 5.992 10.607", "Ga 2.004 5.992 10.607", "Ga 6.010 1.984 10.607", "As 4.007 1.984 12.021", "As 0.000 5.992 12.020", "As 4.007 5.992 12.021", "As 0.000 1.984 12.020", "Ga 0.000 -0.020 13.435", "Ga 4.007 3.988 13.435", "Ga 4.007 -0.020 13.436", "Ga 0.000 3.988 13.433", "As 2.003 -0.020 14.849", "As 6.012 3.988 14.847", "As 6.011 -0.020 14.849", "As 2.002 3.988 14.847", "Ga 2.002 1.985 16.262", "Ga 6.012 5.990 16.262", "Ga 2.002 5.990 16.262", "Ga 6.012 1.985 16.262", "As 4.007 1.986 17.673", "As 0.000 5.990 17.678", "As 4.007 5.989 17.673", "As 0.000 1.985 17.678", "Ga 0.000 -0.020 19.091", "Ga 4.007 3.987 19.090", "Ga 4.007 -0.020 19.081", "Ga 0.000 3.988 19.095", "As 2.009 -0.020 20.498", "As 6.008 3.987 20.507", "As 6.006 -0.020 20.498", "As 2.006 3.987 20.507", "Ga 2.010 1.979 21.916", "Ga 6.005 5.996 21.917", "Ga 2.009 5.996 21.917", "Ga 6.005 1.979 21.916", "As 4.007 1.980 23.342", "As 0.000 6.004 23.318", "As 4.007 5.995 23.342", "As 0.000 1.971 23.317", "Ga 0.000 -0.020 24.753", "Ga 4.007 3.987 24.754", "Ga 4.007 -0.020 24.768", "Ga 0.000 3.987 24.699", "As 1.995 -0.020 26.179", "As 6.040 3.987 26.132", "As 6.019 -0.020 26.179", "As 1.975 3.987 26.132", "Ga 1.977 2.008 27.572", "Ga 6.038 5.966 27.571", "Ga 1.976 5.966 27.571", "Ga 6.038 2.008 27.572", "As 4.007 2.063 28.932", "As 0.000 5.996 29.041", "As 4.007 5.911 28.932", "As 0.000 1.979 29.042", "Al -0.001 -0.020 30.495", "Al 4.007 3.987 30.429", "Sc 4.006 -0.021 30.462", "Ga 0.000 3.988 30.464", "As 1.924 -0.019 31.992", "As 6.004 3.988 31.885", "As 6.089 -0.019 31.992", "As 2.009 3.988 31.885", "Ga 1.979 2.011 33.354", "Ga 6.033 5.965 33.354", "Ga 1.979 5.965 33.354", "Ga 6.034 2.011 33.354", "As 4.006 1.992 34.749", "As -0.001 5.964 34.794", "As 4.006 5.984 34.749", "As -0.001 2.012 34.795", "Al -0.001 -0.020 36.174", "Al 4.006 3.988 36.175", "Ga 4.006 -0.019 36.163", "Ga -0.002 3.988 36.228", "As 2.004 -0.020 37.587", "As 5.996 3.988 37.610", "As 6.008 -0.020 37.587", "As 2.016 3.988 37.611", "Ga 2.007 1.978 39.015", "Ga 6.005 5.997 39.015", "Ga 2.007 5.997 39.015", "Ga 6.005 1.978 39.015", "As 4.006 1.981 40.436", "As -0.001 5.995 40.427", "As 4.006 5.995 40.436", "As -0.001 1.980 40.427", "Al -0.001 -0.020 41.844", "Al 4.006 3.988 41.844", "Ga 4.006 -0.020 41.853", "Ga -0.001 3.988 41.840", "As 1.999 -0.019 43.262", "As 6.009 3.988 43.257", "As 6.014 -0.019 43.261", "As 2.003 3.988 43.257", "Ga 2.002 1.985 44.675", "Ga 6.011 5.990 44.675", "Ga 2.002 5.990 44.675", "Ga 6.011 1.985 44.675", "As 4.006 1.986 46.091", "As -0.001 5.992 46.093", "As 4.006 5.989 46.091", "As -0.001 1.983 46.093", "Al -0.001 -0.019 47.506", "Al 4.006 3.988 47.506", "Ga 4.006 -0.020 47.504", "Ga -0.001 3.988 47.507", "As 2.002 -0.020 48.919", "As 6.008 3.988 48.920", "As 6.011 -0.020 48.919", "As 2.005 3.988 48.920", "Ga 2.003 1.984 50.336", "Ga 6.010 5.992 50.336", "Ga 2.003 5.992 50.336", "Ga 6.010 1.984 50.336", "As 4.006 1.986 51.752", "As -0.001 5.994 51.752", "As 4.006 5.989 51.752", "As -0.001 1.982 51.752", "Al -0.001 -0.020 53.167", "Al 4.007 3.988 53.167", "Ga 4.007 -0.020 53.165", "Ga -0.001 3.988 53.165", "As 2.003 -0.020 54.581", "As 6.010 3.988 54.580", "As 6.010 -0.020 54.581", "As 2.003 3.988 54.580", "Ga 2.003 1.984 55.997", "Ga 6.010 5.991 55.997", "Ga 2.003 5.991 55.997", "Ga 6.010 1.984 55.997"]}, "run_times": ["r²SCAN relaxation in our DFT code, 21 runs (160 atoms): 251 to 688 s each on 16 vCPUs (AMD EPYC).", "search of the dopant's sites with the learned potential PET-MAD (160 atoms): 213 s on 16 vCPUs (AMD EPYC).", "r²SCAN single point in our DFT code, 12 runs (2 to 160 atoms): 5 to 106 s each on 16 vCPUs (AMD EPYC).", "r²SCAN single point in our DFT code, 9 runs (160 atoms): 348 to 419 s each on 32 vCPUs (AMD EPYC, Intel Xeon).", "HSE06 single point in our DFT code, 10 runs (160 atoms): 158 to 311 s each on 32 vCPUs (AMD EPYC).", "r²SCAN relaxation in our DFT code, 4 runs (320 atoms): 217 to 468 s each on 32 vCPUs (AMD EPYC).", "r²SCAN single point in our DFT code, 4 runs (320 atoms): 337 to 527 s each on 60 vCPUs (AMD EPYC, Intel Xeon).", "r²SCAN band edges of a bulk crystal in our DFT code, 4 runs (2 to 8 atoms): 2 to 15 s each on 16 vCPUs (AMD EPYC).", "HSE06 band edges of a bulk crystal in our DFT code, 2 runs (2 to 8 atoms): 8 to 34 s each on 16 vCPUs (AMD EPYC)."]}